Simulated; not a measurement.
{"material": "amorphous SiO₂/largely crystalline HfO₂ with an oxide layer of 75% V and 25% W", "family": "dipole layers between amorphous silica and largely crystalline hafnia", "design": {"dopant": "W", "codopant": "V", "share": 75}, "added_cations_1e14_per_cm2": {"V": 5.44, "W": 1.81}, "method": "Learned potentials made this structure. NEP89 quenched the two films, and PET-MAD relaxed them, and then, with every mass set to 25 u, melted the middle of the stack at 5000 K, held it at 3200 K for 4.5 ps, cooled it to 1400 K in 9 ps and then to 100 K, and relaxed it. r²SCAN at 500 eV (PAW, Γ point, dipole correction) then relaxed it for up to 12 steps, towards 0.12 eV/Å. Atoms tagged 0 stayed where the potentials put them, and those tagged 2 moved as one body. The undoped stacks' and crystalline oxides' values were calculated beforehand in the DFT code, with the same PAW files. A threshold shift is the vacuum step of a blank, which is the same stack with a layer of HfO₂, less this stack's.", "check_against_measurements": "This method missed its check: for six elements, differences between mean shifts were 0.32 V off, where 0.25 was allowed and predicting no change gives 0.44. That supports a large change's direction, and not its size. The other quantities are unchecked. No measured shift was compared for V. No measured shift was compared for W.", "limits": "There is no silicon channel, gate metal or fixed charge, and the layer was put at the interface by hand. The potentials have no explicit long-range electrostatics. PET-MAD's energies favour large dipoles more than r²SCAN's do, so it probably exaggerates differences between layers. The slab's free faces can set its gap. The melt's height is fixed by an assumed volume for each oxide, which the added thickness mostly repeats.", "note": "This is one small glass. Its step scatters from glass to glass by 0.6 to 1.2 V, depending on the layer, so only the mean of many is a prediction. A state's shares are as the DFT code divides it among the atoms, and another division would give other shares.", "zero_of_the_shifts": "The blank only adds HfO₂ to HfO₂, which should shift nothing, yet its vacuum step lies 0.26 ± 0.05 V from that of the stack with no layer, for an unknown cause. So the zero of these shifts is unsure by about that much, and those from the blank were mostly more negative than the measured ones. This layer's mean shift is negative from the blank and positive from the stack with no layer, so the calculation doesn't show which way it moves a threshold.", "threshold_shift_of_all_cells_V": {"mean": -0.19, "standard_error": 0.072, "cells": 119, "mean_from_the_stack_with_no_layer": 0.081}, "r2SCAN": {"vacuum_step_hafnia_less_silica_eV": -1.438, "slab_gap_eV": 1.898, "highest_filled_state_shares": {"Si": 0.0, "O": 0.95, "Hf": 0.05, "W": 0.0, "V": 0.0}, "lowest_empty_state_shares": {"Si": 0.0, "O": 0.24, "Hf": 0.0, "W": 0.0, "V": 0.75}, "threshold_shift_V": -0.475, "largest_force_left_eV_per_angstrom": 0.083, "dopants": {"V": {"effective_coordination_number": 3.87, "oxygen_bond_angstrom": 1.739, "share_of_its_oxygens_on_Si": 0.3, "share_of_its_oxygens_on_Hf": 0.39}, "W": {"effective_coordination_number": 5.08, "oxygen_bond_angstrom": 1.871, "share_of_its_oxygens_on_Si": 0.0, "share_of_its_oxygens_on_Hf": 0.73}}, "Si_O_Si_bridges": 44, "oxygens_on_one_Si": 8, "O_O_bonds": 0}, "structure_from_the_learned_potentials": {"cell_angstrom": [10.5, 10.5, 30.0], "elements": "Si Si O O O O Si Si O Si Si Si O O Si O O O O O Si Si Si O Si Si O O Si Si O Si O O O O O Si Si O O O O O O O O O O O Si O Si O O O Si O O O Si O O O O O O O O Si Si O O O O O O O O Hf Hf O Hf Hf O O Hf O O Hf Hf O O O Hf O O O O O O O Hf O O Hf Hf Hf Hf O O Hf Hf O O O Hf Hf O O O O O O Hf O O Hf Hf O O O O Hf O O Hf O O O Hf O Hf O O O O W V O V O O O V O O O O O O W V O O O O V O O O O V", "tags": "01010001011101111101010101100000111011110001101110110101101000011001101012222211222222211221121212121111111222211221222111212212121221111122111111111111111111111111111111111", "positions_angstrom": [[0.085, 1.847, 6.218], [1.03, 8.145, 9.222], [5.733, 1.923, 8.881], [2.394, 3.347, 12.35], [9.48, 2.924, 5.587], [9.494, 8.159, 6.158], [8.336, 3.964, 6.214], [0.654, 9.429, 11.922], [6.788, 7.422, 5.929], [3.638, 2.812, 11.442], [7.041, 1.741, 9.892], [3.461, 10.366, 12.586], [6.843, 3.628, 5.64], [0.38, 8.011, 12.708], [4.148, 7.546, 11.288], [4.888, 3.753, 11.864], [5.153, 6.466, 11.987], [9.736, 10.204, 11.686], [8.656, 5.58, 6.11], [1.125, 1.285, 16.432], [0.212, 9.227, 6.51], [8.457, 4.292, 10.871], [4.4, 2.756, 8.486], [8.645, 4.591, 12.465], [8.275, 7.118, 6.59], [8.662, 7.182, 9.705], [1.367, 9.064, 10.506], [4.267, 8.167, 5.147], [3.259, 9.254, 5.897], [3.869, 7.798, 8.266], [1.657, 8.867, 5.786], [5.261, 3.991, 5.901], [10.479, 0.74, 18.981], [8.122, 5.762, 10.265], [4.108, 10.416, 14.089], [4.216, 2.88, 5.276], [4.122, 9.034, 11.932], [7.432, 8.446, 14.183], [5.046, 5.055, 12.813], [3.53, 3.056, 9.831], [1.594, 2.156, 5.669], [10.28, 0.24, 6.022], [2.362, 7.375, 8.694], [4.598, 7.772, 9.729], [8.428, 8.439, 15.451], [8.092, 7.309, 8.211], [8.383, 1.457, 9.03], [3.862, 1.225, 11.773], [7.264, 3.178, 10.667], [3.715, 9.208, 7.468], [7.849, 5.416, 13.613], [8.134, 8.448, 10.583], [5.203, 6.975, 5.826], [8.587, 5.156, 15.048], [8.313, 3.641, 7.795], [7.556, 9.52, 12.989], [8.142, 9.799, 11.505], [0.012, 2.103, 7.82], [10.281, 7.18, 9.554], [4.516, 6.73, 7.266], [3.172, 1.799, 5.946], [5.078, 5.465, 5.201], [3.427, 1.845, 7.557], [1.303, 5.296, 13.821], [9.687, 3.595, 10.022], [3.462, 0.288, 5.39], [4.916, 3.97, 7.513], [1.829, 10.268, 12.686], [7.119, 0.448, 10.909], [9.313, 2.744, 8.688], [2.456, 4.14, 13.796], [0.502, 9.185, 8.128], [8.02, 4.372, 19.034], [4.334, 4.289, 23.04], [1.858, 2.533, 24.798], [4.667, 6.038, 24.852], [9.916, 2.531, 24.852], [1.858, 6.036, 24.799], [2.35, 9.942, 18.625], [9.559, 5.972, 19.491], [3.224, 9.535, 23.325], [7.107, 9.537, 24.796], [5.812, 7.784, 24.426], [0.56, 4.28, 24.427], [4.334, 0.786, 23.041], [1.806, 7.786, 22.839], [0.559, 7.782, 24.426], [5.407, 9.532, 17.431], [3.563, 0.682, 16.517], [0.562, 0.781, 24.428], [8.475, 9.534, 23.325], [2.978, 7.44, 19.225], [10.482, 7.81, 19.286], [9.586, 0.783, 23.04], [1.669, 0.796, 20.368], [7.057, 7.782, 22.839], [0.014, 4.198, 19.328], [1.858, 9.534, 24.798], [6.064, 8.799, 15.101], [7.108, 6.037, 24.799], [2.944, 4.647, 19.369], [0.396, 2.334, 20.894], [6.849, 4.346, 20.691], [6.841, 3.773, 16.421], [2.932, 2.566, 21.108], [1.503, 7.88, 20.705], [1.464, 4.12, 20.745], [3.223, 6.038, 23.325], [5.809, 0.784, 24.427], [4.666, 9.534, 24.852], [7.104, 2.534, 24.797], [4.241, 9.3, 19.303], [7.192, 8.522, 17.03], [9.917, 6.032, 24.85], [1.807, 4.285, 22.842], [0.57, 6.011, 20.938], [8.473, 2.532, 23.326], [8.474, 6.032, 23.325], [4.664, 2.538, 24.853], [0.477, 9.672, 20.888], [8.175, 2.782, 21.186], [3.069, 6.142, 21.292], [9.584, 4.28, 23.041], [6.934, 6.453, 16.818], [3.224, 2.537, 23.325], [7.056, 0.784, 22.841], [5.364, 7.46, 19.179], [5.809, 4.286, 24.428], [9.333, 2.479, 19.491], [7.054, 4.286, 22.842], [5.593, 6.06, 21.176], [1.807, 0.787, 22.84], [9.585, 7.783, 23.038], [9.354, 9.567, 19.56], [2.503, 3.057, 14.982], [8.215, 6.073, 21.09], [4.146, 2.799, 19.319], [9.165, 2.28, 17.379], [4.335, 7.786, 23.038], [9.916, 9.532, 24.852], [6.405, 0.901, 20.808], [8.289, 9.232, 21.236], [6.863, 7.772, 20.733], [5.724, 9.444, 20.772], [2.7, 6.836, 11.596], [9.16, 0.805, 15.063], [5.903, 1.15, 15.67], [4.207, 6.061, 19.834], [1.191, 6.432, 12.438], [2.998, 9.443, 21.073], [4.794, 10.306, 15.71], [4.107, 3.24, 17.117], [0.384, 5.597, 11.395], [4.528, 0.785, 19.682], [2.054, 9.974, 16.885], [5.585, 2.76, 20.885], [6.083, 2.144, 18.288], [3.814, 5.041, 13.847], [7.928, 7.956, 18.974], [7.645, 7.01, 13.422], [0.412, 9.544, 16.665], [9.74, 0.718, 16.651], [8.04, 5.21, 16.705], [2.958, 8.82, 16.176], [2.327, 2.137, 18.64], [9.409, 5.839, 17.417], [7.984, 0.775, 19.679], [5.712, 2.597, 16.767], [5.317, 4.681, 19.167], [1.227, 3.959, 16.999], [8.55, 10.016, 17.524], [6.363, 4.81, 13.69], [2.178, 2.747, 16.768]]}, "structure_after_r2SCAN": {"cell_angstrom": [10.5, 10.5, 30.0], "elements": "Si Si O O O O Si Si O Si Si Si O O Si O O O O O Si Si Si O Si Si O O Si Si O Si O O O O O Si Si O O O O O O O O O O O Si O Si O O O Si O O O Si O O O O O O O O Si Si O O O O O O O O Hf Hf O Hf Hf O O Hf O O Hf Hf O O O Hf O O O O O O O Hf O O Hf Hf Hf Hf O O Hf Hf O O O Hf Hf O O O O O O Hf O O Hf Hf O O O O Hf O O Hf O O O Hf O Hf O O O O W V O V O O O V O O O O O O W V O O O O V O O O O V", "tags": "01010001011101111101010101100000111011110001101110110101101000011001101012222211222222211221121212121111111222211221222111212212121221111122111111111111111111111111111111111", "positions_angstrom": [[0.085, 1.847, 6.218], [1.024, 8.128, 9.208], [5.733, 1.923, 8.881], [2.437, 3.486, 12.282], [9.48, 2.924, 5.587], [9.494, 8.159, 6.158], [8.336, 3.964, 6.214], [0.698, 9.498, 11.922], [6.788, 7.422, 5.929], [3.678, 2.935, 11.39], [7.044, 1.733, 9.88], [3.516, 10.476, 12.478], [6.843, 3.628, 5.64], [0.513, 8.145, 12.839], [4.189, 7.606, 11.279], [4.928, 3.883, 11.784], [5.238, 6.587, 12.002], [9.767, 10.241, 11.679], [8.656, 5.58, 6.11], [1.303, 1.369, 16.299], [0.212, 9.227, 6.51], [8.482, 4.27, 10.87], [4.4, 2.756, 8.486], [8.71, 4.522, 12.459], [8.275, 7.118, 6.59], [8.694, 7.151, 9.686], [1.34, 9.029, 10.511], [4.267, 8.167, 5.147], [3.259, 9.254, 5.897], [3.869, 7.798, 8.266], [1.657, 8.867, 5.786], [5.261, 3.991, 5.901], [10.684, 0.856, 18.79], [8.146, 5.749, 10.281], [4.229, 10.517, 13.958], [4.216, 2.88, 5.276], [4.14, 9.13, 11.835], [7.501, 8.405, 14.095], [5.129, 5.147, 12.777], [3.526, 3.144, 9.79], [1.594, 2.156, 5.669], [10.28, 0.24, 6.022], [2.362, 7.375, 8.694], [4.616, 7.778, 9.713], [8.524, 8.483, 15.341], [8.092, 7.309, 8.211], [8.388, 1.458, 9.022], [3.921, 1.346, 11.703], [7.283, 3.162, 10.661], [3.715, 9.208, 7.468], [7.946, 5.359, 13.621], [8.223, 8.444, 10.551], [5.203, 6.975, 5.826], [8.686, 5.075, 15.037], [8.313, 3.641, 7.795], [7.579, 9.482, 12.914], [8.188, 9.8, 11.454], [0.012, 2.103, 7.82], [10.307, 7.112, 9.492], [4.516, 6.73, 7.266], [3.172, 1.799, 5.946], [5.078, 5.465, 5.201], [3.427, 1.845, 7.557], [1.395, 5.373, 13.862], [9.714, 3.59, 10.018], [3.462, 0.288, 5.39], [4.916, 3.97, 7.513], [1.887, 10.402, 12.597], [7.138, 0.429, 10.876], [9.313, 2.744, 8.688], [2.553, 4.229, 13.745], [0.502, 9.185, 8.128], [8.157, 4.587, 18.697], [4.519, 4.444, 22.831], [2.042, 2.688, 24.589], [4.851, 6.193, 24.643], [10.101, 2.686, 24.644], [2.042, 6.191, 24.59], [2.534, 10.059, 18.439], [9.767, 6.164, 19.283], [3.408, 9.69, 23.116], [7.291, 9.692, 24.588], [5.996, 7.939, 24.218], [0.745, 4.436, 24.218], [4.519, 0.941, 22.832], [1.991, 7.941, 22.63], [0.744, 7.937, 24.217], [5.588, 9.638, 17.324], [3.717, 0.826, 16.39], [0.747, 0.937, 24.219], [8.659, 9.689, 23.116], [3.198, 7.595, 19.017], [10.728, 7.968, 19.069], [9.771, 0.938, 22.831], [1.88, 0.932, 20.201], [7.241, 7.937, 22.63], [0.148, 4.336, 19.155], [2.042, 9.689, 24.589], [6.136, 8.773, 15.015], [7.293, 6.192, 24.59], [3.121, 4.791, 19.211], [0.576, 2.452, 20.705], [7.044, 4.492, 20.461], [6.956, 3.79, 16.282], [3.104, 2.717, 20.934], [1.718, 8.031, 20.501], [1.618, 4.255, 20.548], [3.408, 6.193, 23.116], [5.994, 0.94, 24.218], [4.85, 9.69, 24.643], [7.289, 2.689, 24.588], [4.448, 9.437, 19.114], [7.335, 8.583, 16.919], [10.102, 6.187, 24.641], [1.991, 4.44, 22.633], [0.766, 6.165, 20.726], [8.658, 2.687, 23.117], [8.659, 6.188, 23.116], [4.848, 2.693, 24.644], [0.675, 9.811, 20.71], [8.368, 2.974, 20.931], [3.266, 6.328, 21.086], [9.769, 4.436, 22.832], [7.083, 6.493, 16.757], [3.408, 2.692, 23.116], [7.241, 0.939, 22.632], [5.592, 7.589, 19.001], [5.994, 4.441, 24.219], [9.556, 2.564, 19.279], [7.239, 4.441, 22.633], [5.773, 6.19, 20.992], [1.991, 0.942, 22.631], [9.77, 7.939, 22.829], [9.569, 9.691, 19.377], [2.686, 3.076, 14.859], [8.399, 6.194, 20.874], [4.324, 2.938, 19.162], [9.344, 2.369, 17.178], [4.52, 7.942, 22.829], [10.101, 9.687, 24.643], [6.577, 1.071, 20.586], [8.504, 9.341, 21.038], [7.067, 7.917, 20.55], [5.948, 9.604, 20.55], [2.754, 6.889, 11.634], [9.372, 0.865, 14.865], [6.064, 1.138, 15.586], [4.407, 6.201, 19.645], [1.252, 6.548, 12.519], [3.192, 9.589, 20.89], [4.886, 10.317, 15.568], [4.287, 3.307, 16.993], [0.351, 5.776, 11.503], [4.653, 0.927, 19.548], [2.251, 10.109, 16.713], [5.763, 2.927, 20.736], [6.273, 2.222, 18.21], [3.897, 5.14, 13.81], [8.17, 8.041, 18.811], [7.782, 6.959, 13.392], [0.626, 9.635, 16.474], [9.919, 0.796, 16.464], [8.214, 5.269, 16.743], [3.269, 9.001, 15.992], [2.487, 2.264, 18.508], [9.617, 6.047, 17.224], [8.209, 0.896, 19.526], [5.889, 2.606, 16.647], [5.503, 4.818, 18.972], [1.471, 4.08, 16.857], [8.736, 10.11, 17.348], [6.428, 4.829, 13.653], [2.389, 2.838, 16.642]]}, "run_times": ["melt and quench of 2 cells with the learned potential PET-MAD, 64 runs (173 atoms): 3,516 to 6,441 s each on 4 vCPUs (AMD EPYC).", "r²SCAN relaxation, 128 runs (173 atoms): 107 to 1,546 s each on 16 vCPUs (AMD EPYC, Intel Xeon).", "HSE06 single point, 4 runs (173 atoms): 647 to 3,188 s each on 16 vCPUs (AMD EPYC, Intel Xeon)."]}